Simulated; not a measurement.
{"material": "amorphous Ge₃₃Sb₁₇S₂₈Te₂₂", "family": "selector and phase-change alloys", "design": {"base": "Ge", "second": "S", "second_percent": 28, "third": "Sb", "third_percent": 17, "fourth": "Te", "fourth_percent": 22}, "nominal_atomic_percent": {"Ge": 33.0, "S": 28.0, "Sb": 17.0, "Te": 22.0}, "method": "A learned potential (a NEP) cooled 6 melts of about 100 atoms (starting temperature 1200 K) at 0.7 K/ps, under 0.3 GPa, and another, PET-MAD, annealed them. r²SCAN+rVV10 then relaxed each glass's atoms and volume at 0 K. The melts were cooled under a load, which was chosen to bring six trial glasses near their measured densities. So fast a quench leaves more disorder than a real glass has, and the composition may really crystallise or unmix. The cells were relaxed in r²SCAN+rVV10 at one k-point, without spin, first by VASP and then more tightly by our DFT code, which moved a cell's atoms by up to 0.20 Å. The density, the neighbours, the spectrum and HSE06's levels are our DFT code's, of the cells as it left them. The moduli, the formation energy and any dielectric constant are VASP's, of the cells as VASP had left them. A cell counts as relaxed if no force is over 0.15 eV/Å. A learned potential proposes how the ions follow a strain or a field, and directions in which it slides are pinned. That can leave one cell's modulus a fifth too high. The moduli are Voigt's averages, an upper bound. Neighbours are counted within 0.4 Å of the sum of their covalent radii but not across four-membered rings, and their means are over the atoms. The mean bond length averages each kind of bond's median. The formation energy is from the elements' crystals and molecules, whose runs had their own cutoff and k-meshes, with no correction. The electrons' responses are plain r²SCAN's. The spectrum is our DFT code's, of independent electrons on a 2×2×2 mesh, with the empty bands raised by HSE06's shift. Tauc's line is fitted where α is 100,000 to 400,000 per cm. The index is at 1550 nm, from that spectrum alone. The index leaves out the defects' absorption, below the Tauc gap or under 0.25 eV in r²SCAN. From that cut up to the foot of the range of Tauc's fit, or to 0.2 eV above the cut if that is higher, ε₂ is capped by a curve of Tauc's form, (1 − cut/E)², which is scaled to meet the spectrum there, so that ε₂ falls to zero with no step. That shape is a choice. The index's standard error holds the cut and the cap still. A nearly gapless cell's index can be a fifth from the others'. In plain r²SCAN the mean gap of the cells is 0.54 eV at Γ, but 0.33 eV on the spectrum's mesh, so a gap at Γ can overstate a cell's band gap.", "check_against_measurements": {"summary": "Against measurements on chalcogenide films and glasses, this method's mean error, and its root-mean-square error in a change, were: density 3% low and 4% (32 cases, and 1 with no value); Young's modulus 14% low and 20% (32 cases); index 7% high and 11% (18 cases); dielectric constant κ 4% high and 24% (8 cases, and 2 with no value); Tauc gap 22% low and 29% (27 cases). Over amorphous materials of all sorts, they were 1% high and 2% for 50 bond lengths, and 1% high and 13% for 53 coordination numbers. Between like materials the Tauc gap did no better than predicting no change. There were too few cases to judge dielectric constant κ. No formation energy or thermal conductivity was compared. The check didn't have the cap on the spectrum, or our DFT code's relaxation, spectra and levels, so the errors with those are untested.", "properties": {"density": {"bar": "met", "least_change_taken_as_resolved": "10%"}, "Young's modulus": {"bar": "missed, with an error in a change of 20%, against a bar of 13% and 44% for predicting no change", "least_change_taken_as_resolved": "22%"}, "refractive index": {"bar": "missed, with an error in a change of 11%, against a bar of 3.5% and 22% for predicting no change", "least_change_taken_as_resolved": "13%"}, "mean bond length": {"bar": "missed, with an error in a change of 2.7% among films, against a bar of 2% and 22% for predicting no change", "least_change_taken_as_resolved": "4%"}, "mean coordination number": {"bar": "missed, with an error in a change of 13% (15% among films), against a bar of 10% and 69% for predicting no change", "least_change_taken_as_resolved": "17%"}}, "failed": {"Tauc gap, between like materials": "an error in a change of 29%, against a bar of 9% and 24% for predicting no change"}}, "density_g_per_cm3": {"mean": 4.764, "standard_error": 0.014, "cells": 6}, "youngs_modulus_gpa": null, "refractive_index": {"mean": 3.946, "standard_error": 0.035, "cells": 6}, "static_dielectric_constant": {"mean": 24.451, "standard_error": 0.953, "cells": 2}, "tauc_gap_ev": {"mean": 0.653, "standard_error": 0.047, "cells": 6}, "mean_coordination": {"mean": 2.857, "standard_error": 0.015, "cells": 6}, "mean_bond_length_angstrom": {"mean": 2.558, "standard_error": 0.009, "cells": 6}, "formation_energy_ev_per_atom": {"mean": -0.064, "standard_error": 0.002, "cells": 6}, "reuss_lower_bound_on_youngs_modulus_gpa": null, "neighbours": {"Ge": {"Ge": {"number": 0.859, "median_distance_angstrom": 2.521}, "S": {"number": 1.419, "median_distance_angstrom": 2.285}, "Sb": {"number": 0.369, "median_distance_angstrom": 2.722}, "Te": {"number": 1.005, "median_distance_angstrom": 2.702}}, "S": {"Ge": {"number": 1.673, "median_distance_angstrom": 2.285}, "Sb": {"number": 0.458, "median_distance_angstrom": 2.482}}, "Sb": {"Ge": {"number": 0.716, "median_distance_angstrom": 2.722}, "S": {"number": 0.755, "median_distance_angstrom": 2.482}, "Sb": {"number": 0.569, "median_distance_angstrom": 2.912}, "Te": {"number": 1.088, "median_distance_angstrom": 2.869}}, "Te": {"Ge": {"number": 1.508, "median_distance_angstrom": 2.702}, "Sb": {"number": 0.841, "median_distance_angstrom": 2.869}, "Te": {"number": 0.03, "median_distance_angstrom": 2.791}}}, "spectrum": {"note": "Near and below the gap it includes the defect states that so fast a quench leaves. There one cell's transition can dominate, and so coarse a mesh can exaggerate it.", "photon_energy_ev": [0.2, 0.7, 1.2, 1.7, 2.2, 2.7, 3.2, 3.7], "epsilon_2": [0.0, 2.274, 4.906, 7.823, 10.317, 12.232, 13.03, 12.694]}, "each_cells_hse06_gap_between_levels_at_gamma_ev": [0.75, 0.687, 0.844, 0.68, 0.919, 0.759], "hse06_shift_of_the_spectrum_ev": 0.3, "each_cells_refractive_index": [3.92, 4.082, 3.895, 4.017, 3.853, 3.908], "notes_on_the_results": {"why_null": "Values of youngs_modulus_gpa and reuss_lower_bound_on_youngs_modulus_gpa that aren't known to be sound are left out.", "remarks": ["Cell 1 gave no response to a field. As VASP had left it, its ε∞ was very uneven or far too large, as a level in the gap can make it, and is left out.", "Cell 2 gave no response to a field. As VASP had left it, its ε∞ was very uneven or far too large, as a level in the gap can make it, and is left out.", "HSE06's highest filled and lowest empty levels at Γ may be a defect's.", "HSE06's shift is how much further apart it puts the six levels on each side of the gap, on average, than r²SCAN does.", "Tauc's line is fitted to the cells' mean r²SCAN spectrum of independent electrons, raised by HSE06's shift, where α is 100,000 to 400,000 cm⁻¹.", "The cells that have a spectrum have a mean density of 4.764 g/cm³.", "These cells' mean spectrum absorbs at the index's wavelength (α is about 30,000 cm⁻¹, before any cap), so that figure is the real part.", "The index depends on the place and the shape of its cut. With a linear ramp from 0.2 eV below the cut to 0.2 eV above it, in place of the cap, it would be 3.963."]}, "run_times": ["melt and quench on a learned NEP in LAMMPS, and an anneal on PET-MAD-S 1.6, 6 runs (96 to 104 atoms): 1,030 to 1,258 s each on 4 vCPUs (AMD EPYC).", "r²SCAN+rVV10 relaxation in our DFT code, 6 runs (96 to 104 atoms): 81 to 105 s each on 8 vCPUs (AMD EPYC).", "r²SCAN optical spectrum and HSE06 levels in our DFT code, 6 runs (96 to 104 atoms): 103 to 252 s each on 16 vCPUs (AMD EPYC, Intel Xeon)."]}